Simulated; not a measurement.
{"material": "amorphous Sb₂₂As₁₉Se₅₉", "nominal_atomic_percent": {"As": 19.0, "Sb": 22.0, "Se": 59.0}, "how_its_cells_were_made": "A learned potential (a NEP) cooled 6 melts of about 100 atoms (starting temperature 1200 K) at 0.7 K/ps, under 0.3 GPa, and another, PET-MAD, annealed them. VASP, in r²SCAN+rVV10 without spin, then relaxed each glass's atoms and volume at 0 K. The melts were cooled under a load, which was chosen to bring six trial glasses near their measured densities. So fast a quench leaves more disorder than a real glass has, and the composition may really crystallise or unmix.", "cell": "Number 1 of 6. One cell's values scatter about the glass's.", "atoms_in_the_cell": {"As": 19, "Sb": 21, "Se": 58}, "structure": {"method": "A learned potential's quench, last relaxed in r²SCAN+rVV10 by our DFT code.", "cubic_cell_side_angstrom": 14.304, "positions_angstrom": {"As": [[6.58, 13.09, 0.93], [0.11, 2.05, 8.29], [13.42, 9.83, 6.0], [9.07, 6.98, 11.63], [6.75, 7.86, 6.0], [13.18, 6.71, 2.82], [0.95, 6.75, 5.7], [9.0, 0.0, 7.34], [12.52, 4.48, 6.26], [5.18, 6.97, 12.29], [6.43, 6.72, 10.12], [13.93, 12.79, 8.13], [12.26, 0.95, 1.34], [4.68, 11.99, 4.37], [10.04, 9.55, 6.05], [7.56, 0.21, 4.05], [4.5, 1.15, 3.61], [7.49, 2.23, 1.52], [1.72, 1.84, 1.08]], "Sb": [[3.61, 2.64, 11.12], [3.23, 10.76, 9.61], [9.65, 6.61, 3.9], [11.8, 11.92, 13.7], [4.97, 10.18, 14.23], [8.97, 3.64, 12.84], [1.5, 12.56, 2.14], [0.56, 4.12, 12.7], [0.97, 10.19, 12.97], [12.17, 8.14, 13.64], [11.33, 0.76, 11.49], [6.66, 11.49, 7.55], [5.43, 4.71, 7.46], [7.67, 13.95, 10.46], [12.11, 11.8, 3.42], [1.52, 5.27, 8.94], [10.45, 1.96, 5.19], [3.01, 5.56, 2.9], [2.25, 13.17, 10.88], [6.31, 6.33, 1.3], [11.83, 7.66, 9.64]], "Se": [[2.32, 2.24, 3.39], [13.98, 6.71, 0.56], [2.61, 3.86, 0.09], [7.74, 5.75, 6.46], [0.04, 2.89, 6.0], [11.43, 2.77, 13.13], [4.6, 6.97, 8.48], [4.56, 0.35, 10.49], [13.83, 2.8, 1.42], [11.54, 4.05, 4.01], [2.3, 5.62, 11.38], [5.83, 10.87, 9.95], [1.81, 13.79, 8.34], [4.53, 10.56, 6.33], [9.43, 12.58, 8.98], [3.72, 13.99, 5.37], [5.95, 4.97, 13.36], [2.94, 3.11, 8.56], [14.25, 11.43, 10.98], [4.3, 14.05, 1.64], [1.17, 1.78, 11.71], [9.81, 13.41, 12.83], [10.34, 11.75, 1.55], [13.43, 13.97, 13.95], [0.66, 8.54, 7.36], [8.86, 4.15, 1.23], [3.95, 7.5, 1.38], [9.19, 1.84, 10.35], [7.86, 8.57, 3.98], [0.22, 11.98, 5.91], [10.73, 3.34, 7.39], [2.83, 10.74, 3.44], [13.49, 4.12, 9.4], [12.52, 0.47, 7.98], [6.69, 0.32, 8.08], [9.23, 0.71, 2.39], [11.7, 10.46, 7.63], [10.13, 6.53, 13.77], [7.84, 2.29, 5.24], [10.1, 9.09, 11.02], [3.35, 6.56, 5.4], [6.51, 4.32, 9.87], [13.55, 7.35, 11.57], [0.67, 8.06, 3.69], [13.02, 14.24, 3.43], [8.82, 12.87, 5.34], [6.79, 8.56, 13.2], [6.66, 10.93, 1.9], [13.91, 10.74, 1.84], [10.28, 5.61, 10.05], [2.38, 12.15, 14.01], [5.93, 12.36, 13.07], [5.37, 4.51, 2.96], [3.15, 9.33, 11.8], [11.32, 8.23, 2.54], [10.93, 7.32, 6.09], [8.21, 9.13, 7.66], [7.41, 1.63, 13.51]]}}, "density": {"method": "The volume that VASP's r²SCAN+rVV10 gave after the learned potential's quench.", "known_error": "It was about 4% under the measured density in 32 chalcogenide glasses and films.", "g_per_cm3": 4.86}, "thermal_conductivity": {"method": "Calculated by the harmonic theory of Allen and Feldman, in r²SCAN+rVV10 without spin, by our plane-wave PAW DFT code. That relaxed the cell's atoms again at its volume, to 0.003 eV/Å, and found its force constants by perturbation theory, at 300 eV and Γ. They were interpolated to 4×4×4 wavevectors, with the long-ranged forces of the Born charges. A mode's diffusivity sums its couplings to the others by the heat flux, and we gave that sum's delta function a Gaussian's standard deviation of 0.36 meV, which is four spacings of the lower half of the modes. The modes have Bose–Einstein statistics, and the structure is frozen at every temperature. Anharmonicity, the long free paths of sound waves, any electrons' heat and a film's interfaces are left out.", "known_error": "It usually reads low, and it failed its check on changes. For about 35 chalcogenide glasses and films at room temperature, it gave a median of about 0.75 of the measured value, and 0.6 to 1.15 for eight in ten. Most bulk selenides read about 0.7, as did Ge₂Sb₂Te₅, the best-measured film, while one laboratory's films and two Te-rich glasses mostly read high. It followed the changes among bulk Ge–Ga–Se glasses, but among like tellurides it did worse than assuming none. Other temperatures are unchecked, and many such glasses soften or crystallise below 600 K.", "at_300_k_w_per_m_k": 0.152, "along_x_y_and_z_at_300_k_w_per_m_k": [0.148, 0.139, 0.168], "by_temperature_w_per_m_k": {"100 K": 0.135, "150 K": 0.145, "200 K": 0.149, "250 K": 0.151, "300 K": 0.152, "400 K": 0.153, "500 K": 0.153, "600 K": 0.154}}, "dielectric_response": {"method": "Perturbation theory in r²SCAN+rVV10 by our DFT code, on one shifted k-point, with the ions' part from the harmonic modes at Γ. One soft mode can dominate that part in a cell.", "known_error": "These weren't checked against measurements, and defect levels in a quenched cell's gap can inflate them. In 99 chalcogenide cells the electronic constant was a median 6% above that of a method in VASP, and the static one 9%.", "electronic_dielectric_constant": 9.5, "static_dielectric_constant": 19.6, "mean_born_charges_e": {"As": 1.82, "Sb": 3.06, "Se": -1.7}}, "run_times": ["r²SCAN+rVV10 relaxation, perturbation theory with a field and Allen–Feldman sums in our DFT code (98 atoms): 1,087 s on 16 vCPUs (AMD EPYC)."]}